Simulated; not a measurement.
{"material": "amorphous Si₀.₇Nb₀.₃O₂.₁₅ on monolayer MoS₂", "family": "amorphous insulators on monolayer channels", "design": {"channel": "MoS2", "host": "Si", "guest": "Nb", "share": 0.3, "nitrogen": 0}, "what": "one cell of amorphous Si₀.₇Nb₀.₃O₂.₁₅", "formula": "Nb10O73Si24", "method": "Quenched from the melt with the learned potential PET-MAD, which also gave the vibrations, and relaxed with its cell in r²SCAN (our DFT code). The gap with vibrations is from one snapshot, so its difference from the gap at rest is noisy. A gap is at Γ. It passes over one filled level for every 20 anions, and up to as many empty ones that are spread over fewer than ten atoms. The optical permittivity is from r²SCAN in VASP.", "check_against_measurements": {"summary": "This method failed its check, against 20 barriers for holes by photoemission on MoS₂ and WS₂ of one or more layers. A change of insulator was 1.31 eV off (root mean square), where 0.5 was allowed and predicting no change gives 1.28. The values were 1.0 eV off, and the worst, one each of TiO₂ and ZnO, 2.5 eV. Three changes of channel on silica were 0.95 eV off, against 0.57. Six conduction edges by internal photoemission were from 0.4 eV too low to 1.4 eV too high. These figures are from before hydrogen was tethered to the anions in the melt. The channel's gap, which the barrier for electrons subtracts, is unchecked, as are the density, the permittivity and the bonds.", "properties": {}}, "caveats": ["By our own rule, a cell is partly crystallised if its cations' strongest Bragg peak is over half a perfect crystal's. Glassy ones have 0.15 to 0.4 of it, and some lie between.", "The hybrid's gaps of these glasses can miss those of real films by about 2 eV either way. Silica's is 9.9 eV against a measured 8.9 (Afanas'ev and Stesmans, 2000)."], "quench_ps": 14.1, "partly_crystallised": false, "density_g_cm3": 2.416, "optical_permittivity_zz": 2.335, "gap_ev": {"r2scan": 4.53, "hse06": 5.549, "dielectric_dependent_pbe0": 8.23, "dielectric_dependent_pbe0_with_vibrations": 7.955}, "cations": {"Nb": {"anions_around": 5.0, "median_bond_angstrom": 1.93}, "Si": {"anions_around": 4.0, "median_bond_angstrom": 1.622}}, "largest_force_left_ev_angstrom": 0.036, "structure_from_learned_potential": {"lattice_angstrom": [[12.383, 0.0, 0.0], [0.0, 12.383, 0.0], [0.0, 0.0, 12.383]], "sites_fractional": [["Si", 0.5417, 0.7635, 0.7471], ["Nb", 0.5983, 0.8341, 0.272], ["Si", 0.1883, 0.7756, 0.2523], ["O", 0.3913, 0.5959, 0.9567], ["Si", 0.0592, 0.0913, 0.6599], ["O", 0.3711, 0.4494, 0.4238], ["Nb", 0.6544, 0.5679, 0.1685], ["O", 0.8166, 0.596, 0.953], ["O", 0.5046, 0.0203, 0.5263], ["O", 0.4803, 0.2632, 0.7906], ["O", 0.0088, 0.5635, 0.0626], ["Si", 0.7492, 0.3761, 0.1628], ["O", 0.0525, 0.2954, 0.0506], ["O", 0.1614, 0.1629, 0.1789], ["O", 0.5895, 0.1902, 0.6176], ["O", 0.907, 0.1958, 0.9332], ["O", 0.4731, 0.3767, 0.6039], ["O", 0.5924, 0.6452, 0.0161], ["Nb", 0.9525, 0.7037, 0.6108], ["Si", 0.9889, 0.101, 0.4373], ["Nb", 0.3676, 0.2496, 0.9045], ["Si", 0.9968, 0.892, 0.7767], ["O", 0.954, 0.9793, 0.8663], ["O", 0.2166, 0.5104, 0.0508], ["O", 0.1518, 0.6663, 0.1898], ["O", 0.2953, 0.1067, 0.353], ["O", 0.4821, 0.9278, 0.1956], ["Nb", 0.2066, 0.2084, 0.3233], ["Si", 0.2981, 0.1215, 0.6819], ["O", 0.0897, 0.8094, 0.8205], ["O", 0.2432, 0.4755, 0.6323], ["O", 0.6583, 0.4324, 0.0837], ["O", 0.3742, 0.9819, 0.0415], ["O", 0.7784, 0.4934, 0.2244], ["O", 0.3436, 0.4014, 0.9082], ["O", 0.6926, 0.9693, 0.2531], ["Si", 0.9324, 0.3064, 0.0012], ["O", 0.0873, 0.0992, 0.9811], ["Si", 0.6024, 0.1073, 0.5168], ["Si", 0.1923, 0.5915, 0.6651], ["O", 0.8465, 0.321, 0.0983], ["O", 0.7106, 0.0337, 0.5134], ["O", 0.1826, 0.1154, 0.6244], ["O", 0.2511, 0.2327, 0.0029], ["Si", 0.9931, 0.1046, 0.8902], ["Si", 0.4504, 0.9413, 0.614], ["O", 0.2325, 0.2936, 0.467], ["O", 0.3638, 0.0096, 0.6835], ["O", 0.4641, 0.6872, 0.6752], ["O", 0.2864, 0.1646, 0.804], ["Si", 0.3378, 0.4868, 0.0065], ["O", 0.2785, 0.3408, 0.2593], ["O", 0.3506, 0.5802, 0.2685], ["O", 0.6627, 0.7127, 0.7641], ["O", 0.0465, 0.9824, 0.4337], ["O", 0.7045, 0.2896, 0.2496], ["O", 0.9996, 0.6156, 0.8589], ["O", 0.9104, 0.809, 0.7211], ["O", 0.049, 0.9621, 0.6797], ["O", 0.5024, 0.7633, 0.8745], ["Si", 0.3815, 0.7165, 0.5767], ["O", 0.2626, 0.7456, 0.3557], ["O", 0.6044, 0.1747, 0.4051], ["Si", 0.1109, 0.6881, 0.8626], ["Si", 0.5921, 0.2341, 0.2893], ["Si", 0.4701, 0.6939, 0.9807], ["O", 0.4728, 0.7529, 0.3018], ["O", 0.8786, 0.8689, 0.3701], ["O", 0.2589, 0.6866, 0.6065], ["O", 0.5522, 0.5351, 0.2581], ["O", 0.409, 0.4421, 0.106], ["O", 0.4207, 0.769, 0.0719], ["Nb", 0.3257, 0.3799, 0.5408], ["Si", 0.9392, 0.5448, 0.9522], ["Si", 0.3769, 0.8818, 0.1238], ["O", 0.6568, 0.8455, 0.4063], ["O", 0.0334, 0.1505, 0.7735], ["O", 0.5019, 0.3272, 0.2983], ["O", 0.6757, 0.7249, 0.2008], ["O", 0.7537, 0.8199, 0.9539], ["O", 0.8717, 0.0868, 0.379], ["O", 0.5367, 0.8842, 0.6973], ["O", 0.3887, 0.8446, 0.5527], ["O", 0.1986, 0.6199, 0.7934], ["O", 0.2618, 0.8558, 0.1785], ["Si", 0.1386, 0.1953, 0.0566], ["Nb", 0.7669, 0.9721, 0.3819], ["Nb", 0.7088, 0.6985, 0.9124], ["Si", 0.3755, 0.6785, 0.349], ["O", 0.4674, 0.1873, 0.9951], ["O", 0.9281, 0.4169, 0.9282], ["O", 0.0164, 0.778, 0.4934], ["O", 0.0778, 0.8307, 0.2921], ["O", 0.1525, 0.6992, 0.9847], ["O", 0.3709, 0.212, 0.6161], ["Si", 0.1329, 0.6075, 0.0765], ["Nb", 0.5088, 0.0627, 0.0814], ["O", 0.4144, 0.6506, 0.4703], ["O", 0.0656, 0.6, 0.6332], ["Nb", 0.3959, 0.4305, 0.2606], ["O", 0.9782, 0.1302, 0.5655], ["Si", 0.49, 0.2623, 0.6627], ["Si", 0.0078, 0.8645, 0.396], ["O", 0.8391, 0.6369, 0.5725], ["O", 0.0615, 0.1882, 0.3774], ["O", 0.5551, 0.1467, 0.2018], ["O", 0.6153, 0.0072, 0.0144]]}, "structure_after_r2scan": {"lattice_angstrom": [[12.322, 0.039, -0.05], [0.039, 12.332, -0.136], [-0.05, -0.136, 12.537]], "sites_fractional": [["Si", 0.5458, 0.7604, 0.7494], ["Nb", 0.5976, 0.8345, 0.2766], ["Si", 0.1884, 0.777, 0.2511], ["O", 0.3891, 0.5954, 0.9583], ["Si", 0.0614, 0.0896, 0.6584], ["O", 0.3785, 0.4464, 0.4246], ["Nb", 0.6567, 0.5644, 0.1719], ["O", 0.8088, 0.5926, 0.961], ["O", 0.5109, 0.0173, 0.5331], ["O", 0.4813, 0.2622, 0.7906], ["O", 0.0052, 0.5653, 0.063], ["Si", 0.7506, 0.37, 0.1665], ["O", 0.0536, 0.2955, 0.0456], ["O", 0.1584, 0.1642, 0.1747], ["O", 0.5898, 0.1968, 0.6137], ["O", 0.9056, 0.1947, 0.9295], ["O", 0.4716, 0.3821, 0.6109], ["O", 0.5915, 0.6395, 0.0236], ["Nb", 0.9524, 0.7103, 0.5956], ["Si", 0.9922, 0.1057, 0.4364], ["Nb", 0.3701, 0.2481, 0.9048], ["Si", 0.9927, 0.8914, 0.7693], ["O", 0.9506, 0.9801, 0.8588], ["O", 0.2134, 0.5111, 0.0462], ["O", 0.1545, 0.6676, 0.1857], ["O", 0.2955, 0.1086, 0.3451], ["O", 0.4827, 0.9272, 0.1982], ["Nb", 0.2058, 0.2106, 0.3183], ["Si", 0.3004, 0.1247, 0.6822], ["O", 0.0806, 0.8049, 0.8164], ["O", 0.2404, 0.4799, 0.6257], ["O", 0.6564, 0.4243, 0.0906], ["O", 0.3722, 0.9809, 0.0452], ["O", 0.7808, 0.4884, 0.2267], ["O", 0.3448, 0.3997, 0.9103], ["O", 0.6939, 0.9679, 0.2555], ["Si", 0.931, 0.3047, 0.0006], ["O", 0.0884, 0.0983, 0.9753], ["Si", 0.6043, 0.1083, 0.5173], ["Si", 0.1867, 0.5941, 0.6643], ["O", 0.8474, 0.3153, 0.0991], ["O", 0.7166, 0.0397, 0.5158], ["O", 0.1856, 0.111, 0.6237], ["O", 0.2551, 0.2294, 0.0037], ["Si", 0.9931, 0.1043, 0.8853], ["Si", 0.4559, 0.9421, 0.6207], ["O", 0.236, 0.295, 0.4629], ["O", 0.3721, 0.0156, 0.6893], ["O", 0.4623, 0.6875, 0.6792], ["O", 0.2836, 0.1704, 0.8021], ["Si", 0.3366, 0.4869, 0.0081], ["O", 0.2788, 0.3424, 0.2594], ["O", 0.3502, 0.5796, 0.2763], ["O", 0.6677, 0.7105, 0.763], ["O", 0.0526, 0.9878, 0.4286], ["O", 0.7088, 0.2844, 0.2535], ["O", 0.99, 0.6126, 0.8615], ["O", 0.9052, 0.8127, 0.7077], ["O", 0.0504, 0.9602, 0.6769], ["O", 0.5146, 0.7528, 0.879], ["Si", 0.3776, 0.7191, 0.5833], ["O", 0.2597, 0.749, 0.356], ["O", 0.602, 0.1673, 0.4024], ["Si", 0.1013, 0.6849, 0.8614], ["Si", 0.5948, 0.2297, 0.2891], ["Si", 0.4722, 0.6898, 0.9849], ["O", 0.472, 0.7542, 0.3107], ["O", 0.8808, 0.8719, 0.3732], ["O", 0.2549, 0.6929, 0.6157], ["O", 0.5539, 0.5343, 0.26], ["O", 0.406, 0.4445, 0.1085], ["O", 0.4221, 0.7699, 0.0718], ["Nb", 0.3268, 0.3822, 0.5391], ["Si", 0.9326, 0.544, 0.9551], ["Si", 0.3772, 0.8824, 0.1266], ["O", 0.6579, 0.8506, 0.4089], ["O", 0.0346, 0.1497, 0.7713], ["O", 0.5046, 0.3243, 0.2958], ["O", 0.6743, 0.7228, 0.2072], ["O", 0.7508, 0.8144, 0.957], ["O", 0.8734, 0.0899, 0.38], ["O", 0.5392, 0.8828, 0.7052], ["O", 0.3891, 0.8468, 0.5606], ["O", 0.1894, 0.615, 0.7929], ["O", 0.263, 0.8562, 0.1808], ["Si", 0.1399, 0.1946, 0.0526], ["Nb", 0.7685, 0.976, 0.383], ["Nb", 0.7014, 0.6945, 0.9139], ["Si", 0.3736, 0.6814, 0.3548], ["O", 0.4722, 0.1814, 0.9898], ["O", 0.9228, 0.4151, 0.9311], ["O", 0.0284, 0.7844, 0.4887], ["O", 0.0759, 0.8331, 0.2868], ["O", 0.1451, 0.7, 0.9821], ["O", 0.3706, 0.2147, 0.6163], ["Si", 0.1299, 0.6095, 0.0731], ["Nb", 0.5096, 0.0598, 0.0791], ["O", 0.4068, 0.6525, 0.476], ["O", 0.0599, 0.6029, 0.6293], ["Nb", 0.3982, 0.4304, 0.2624], ["O", 0.9825, 0.1318, 0.5643], ["Si", 0.4896, 0.2663, 0.6641], ["Si", 0.0121, 0.8688, 0.3932], ["O", 0.8403, 0.6492, 0.5436], ["O", 0.0615, 0.1939, 0.3768], ["O", 0.5596, 0.1435, 0.1986], ["O", 0.6138, 0.9954, 0.0152]]}, "run_times": ["r²SCAN and HSE06 on the channel in our DFT code, 2 runs (3 to 12 atoms): 8 to 30 s each on 16 vCPUs (AMD EPYC, Intel Xeon).", "melt, quench and vibrations of the glass with PET-MAD, 6 runs (107 atoms): 1,964 to 2,079 s each on 4 vCPUs (AMD EPYC).", "r²SCAN relaxation of the glass in our DFT code, 6 runs (107 atoms): 195 to 845 s each on 16 vCPUs (AMD EPYC).", "levels of the glass in our DFT code, once with HSE06 and twice with dielectric-dependent PBE0, 6 runs (107 atoms): 280 to 565 s each on 16 vCPUs (AMD EPYC, Intel Xeon).", "melt and quench of the film with PET-MAD, 16 runs (138 atoms): 1,981 to 4,602 s each on 4 vCPUs (AMD EPYC).", "relaxation of the sheet on the film with PET-MAD and D3, 16 runs (174 atoms): 492 to 724 s each on 4 vCPUs (AMD EPYC).", "r²SCAN+rVV10 relaxation of the stack in our DFT code, 16 runs (174 atoms): 58 to 160 s each on 16 vCPUs (AMD EPYC)."]}